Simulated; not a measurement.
{"material": "ZrO2 with Lu on 6.25% of the cation sites and compensating vacancies on 1.56% of the O sites, as a (001) film at 0% biaxial strain", "wanted": "its permittivity, stiffness and piezoelectric constants", "series": ["ZrO2 with 2 X on cation sites and 1 anion vacancy, in a cell of 32 formula units, as a (001) film at 0% strain: the element X changes", "Fluorite oxides with 2 Lu on cation sites and 1 anion vacancy, in a cell of 32 formula units, as a (001) film at 0% strain: the host changes", "ZrO2 with 2 Lu on cation sites and 1 anion vacancy, in a cell of 32 formula units, as a (001) film: the strain changes"], "method": "Plane-wave PAW DFT in our DFT code, at 0 K, in a neutral periodic cell of 32 formula units, Zr30Lu2O63, with a smooth cutoff centred at 570 eV (510 in HSE06). Structures were searched with the learned potential PET-MAD, and relaxed on the forces of r²SCAN+rVV10. The cations are in one fixed quasi-random arrangement. Vacancies and guest anions are on the lowest sites that a search of each stress-free phase found. The search for the tetragonal phase leans against forms in which Hf and Zr lose their eighth bond, so such a form can lie lower. The film is a bulk cell with no surfaces, whose plane is held at this strain from the same composition's stress-free polar phase (positive is tensile). It can stretch and shear out of that plane. The other phases are clamped to that plane, each in the lowest of the orientations that fit it best. One that wasn't found may last in an orientation that fits less well. Values in r²SCAN, PBEsol and LDA are each relaxed again in that functional, on its own lattice. Gaps are between the last filled and the first empty level on four k-points that include Γ, after a search for lower electronic states, and HSE06's are on the r²SCAN+rVV10 structures. Optical permittivities and Born charges are by perturbation theory, on k-points that our DFT code refines. The ions' harmonic response, the stiffness and the Berry phases are by finite differences on the k-point (¼, ¼, ¼).", "definitions": "Permittivities are relative and at fixed strain, stiffnesses are at fixed field, and piezoelectric constants are the proper ones. All are those of one domain, with no part from moving walls, hopping defects or a change of phase. Axes 1, 2 and 3 are x, y and z, which lie along or near each cell's a, b and c. In the polar phase a is the long axis, and c points along the polarisation as counted from the fluorite structure. The tetragonal phase has a cell like the fluorite's, and its fourfold axis is that of its largest shift, which is usually a. d33f is along the normal of the film, with the plane across it clamped. A mean is a third of the trace. Stiffnesses are the slopes of the stress in the strained state, and C13 is that of σ3. The effective polar frequency is that at which one vibration with all the Born charges' strength would give the ions' part of the permittivity. The shifts are means along axis 3, for a field or a strain along it, and linearity is tested only there. Coordinations are Hoppe's effective ones.", "known_errors": ["Mean errors of r²SCAN+rVV10 against measurements at room temperature, with marks that were set beforehand: monoclinic and polar fluorites' static permittivity, 17% on 4 values (mark 25%); bulk yttria-stabilised zirconia's static permittivity, 21% on 4 values (mark 20%) and 44% on 1 change with doping, which misses; doped tetragonal and cubic films' static permittivity, 41% on 6 values (mark 25%), which misses; yttria-stabilised zirconia's optical permittivity, 9% on 1 value (mark 10%).", "For HfO2 and its alloys alone, the sizes were off by these amounts: static permittivity −31 to +145% (8 values).", "For ZrO2 and its alloys alone, the sizes were off by these amounts: static permittivity −11 to +27% (6 values); optical permittivity +9% (1 value).", "Laboratories differ by up to about half on these permittivities. Stiffnesses, piezoelectric constants, strained films and uncompensated vacancies weren't checked against measurements.", "Against denser k-meshes, in one or two doped cells, the semilocal permittivities, stiffnesses and e33 moved by 0.2% at most, and the shears' e by under 2%, but the one k-point splits tetragonal HfO2's two equal principal values by up to 6%.", "In 16 polar cells VASP, along our DFT code's patterns of shifts, differed on average by 2.9% in the ions' part of ε33, 3.7% in e33 and 0.6% in C33.", "In 3 doped hafnias, the standard deviation between two or three quasi-random arrangements was 0 to 2% in the monoclinic phase's mean static permittivity, 1 to 5% in the polar one's, 18 to 39% in the tetragonal one's and 7 to 43% in e33.", "In 5 doped zirconias, the standard deviation between two or three quasi-random arrangements was 0 to 1% in the monoclinic phase's mean static permittivity, 1 to 10% in the polar one's, 2 to 7% in the tetragonal one's and 3 to 32% in e33."], "phases": {"polar orthorhombic (Pca2₁)": {"mean_static_permittivity": {"r²SCAN+rVV10": 24.8, "r²SCAN": 25.6, "PBEsol": 26.1, "LDA": 24.5}, "static_permittivity_normal_to_the_film": {"r²SCAN+rVV10": 27.4, "r²SCAN": 28.1, "PBEsol": 28.0, "LDA": 26.6}, "static_permittivity_11_22_33": {"r²SCAN+rVV10": [21.0, 26.1, 27.4], "r²SCAN": [21.5, 27.1, 28.1], "PBEsol": [22.2, 28.0, 28.0], "LDA": [20.9, 26.0, 26.6]}, "mean_optical_permittivity": {"r²SCAN+rVV10": 4.98, "r²SCAN": 4.95, "PBEsol": 5.43, "LDA": 5.41}, "e33_C_per_m2": {"r²SCAN+rVV10": -1.43, "r²SCAN": -1.24, "PBEsol": -1.34, "LDA": -1.56}, "e31_C_per_m2": {"r²SCAN+rVV10": -1.25, "r²SCAN": -1.5, "PBEsol": -1.17, "LDA": -0.78}, "e32_C_per_m2": {"r²SCAN+rVV10": -1.71, "r²SCAN": -1.67, "PBEsol": -1.59, "LDA": -1.55}, "e15_C_per_m2": {"r²SCAN+rVV10": -0.18, "r²SCAN": -0.23, "PBEsol": -0.19, "LDA": -0.1}, "e24_C_per_m2": {"r²SCAN+rVV10": 0.71, "r²SCAN": 0.71, "PBEsol": 0.75, "LDA": 0.77}, "d33f_pm_per_V": {"r²SCAN+rVV10": -3.83, "r²SCAN": -3.28, "PBEsol": -3.69, "LDA": -4.15}, "C11_C22_C33_GPa": {"r²SCAN+rVV10": [362, 377, 373], "r²SCAN": [343, 377, 377], "PBEsol": [351, 365, 362], "LDA": [385, 384, 375]}, "C23_C13_C12_GPa": {"r²SCAN+rVV10": [127, 113, 147], "r²SCAN": [126, 105, 136], "PBEsol": [126, 114, 144], "LDA": [134, 131, 164]}, "C44_C55_C66_GPa": {"r²SCAN+rVV10": [82, 79, 113], "r²SCAN": [80, 74, 108], "PBEsol": [76, 75, 108], "LDA": [81, 83, 116]}, "gap_eV": {"r²SCAN+rVV10": 3.73, "r²SCAN": 3.8, "PBEsol": 3.34, "LDA": 3.3, "HSE06": 4.85}, "lattice_constants_A": {"r²SCAN+rVV10": [5.274, 5.071, 5.106], "r²SCAN": [5.289, 5.082, 5.12], "PBEsol": [5.261, 5.061, 5.094], "LDA": [5.215, 5.026, 5.054]}, "what_explains_them_in_r²SCAN+rVV10": {"angles_deg": [89.7, 89.9, 90.0], "volume_per_cation_site_A3": 34.14, "density_g_per_cm3": 6.224, "by_element": {"Lu": {"coordination": 6.3, "bond_A": 2.219, "bader_charge_e": 2.21, "mean_born_charge_e": 3.87, "shift_against_O_pm_per_MV_per_cm": 1.1, "shift_against_O_pm_per_percent_of_strain": -1.5}, "Zr": {"coordination": 6.7, "bond_A": 2.144, "bader_charge_e": 2.69, "mean_born_charge_e": 5.34, "shift_against_O_pm_per_MV_per_cm": 0.94, "shift_against_O_pm_per_percent_of_strain": -1.08}, "O": {"coordination": 3.4, "bond_A": 2.146, "bader_charge_e": -1.35, "mean_born_charge_e": -2.67}}, "mean_stress_in_the_plane_GPa": 0.0, "anions'_mean_polar_shift_A": 0.271, "vacancies'_and_guest_anions'_sites": [{"what": "anion vacancy", "bonded_sites": ["Lu", "Zr", "Zr"], "nearest_dopant_A": 2.0}], "effective_polar_frequency_per_cm": 301, "ions'_part_of_the_permittivity_33": {"linear": 22.4, "between fields of ±1 MV/cm": 22.5}, "with_the_ions_clamped": {"e33_C_per_m2": 0.61, "C33_GPa": 418}, "ions'_part_of_e33_C_per_m2": {"linear": -2.05, "between strains of ±0.5%": -2.05}}}, "tetragonal (P4₂/nmc)": {"orientation": "It has its fourfold axis in the film's plane.", "mean_static_permittivity": {"r²SCAN+rVV10": 45.1, "r²SCAN": 51.2, "PBEsol": 49.1, "LDA": 40.7}, "static_permittivity_normal_to_the_film": {"r²SCAN+rVV10": 58.5, "r²SCAN": 67.9, "PBEsol": 63.7, "LDA": 50.5}, "static_permittivity's_principal_values": {"r²SCAN+rVV10": [19.7, 53.8, 62.0], "r²SCAN": [19.6, 61.1, 72.9], "PBEsol": [21.1, 58.4, 67.8], "LDA": [21.4, 47.3, 53.5]}, "mean_optical_permittivity": {"r²SCAN+rVV10": 5.01, "r²SCAN": 4.98, "PBEsol": 5.46, "LDA": 5.47}, "gap_eV": {"r²SCAN+rVV10": 4.35, "r²SCAN": 4.4, "PBEsol": 3.92, "LDA": 3.88, "HSE06": 5.53}, "lattice_constants_A": {"r²SCAN+rVV10": [5.274, 5.071, 5.086], "r²SCAN": [5.289, 5.082, 5.1], "PBEsol": [5.261, 5.061, 5.073], "LDA": [5.215, 5.026, 5.029]}, "share_of_Hf_and_Zr_with_eight_bonds_of_those_that_vacancies_allow": {"r²SCAN+rVV10": 0.99, "r²SCAN": 0.99, "PBEsol": 0.99, "LDA": 0.99}, "what_explains_them_in_r²SCAN+rVV10": {"angles_deg": [90.4, 89.9, 90.0], "volume_per_cation_site_A3": 34.01, "density_g_per_cm3": 6.248, "by_element": {"Lu": {"coordination": 7.3, "bond_A": 2.282, "bader_charge_e": 2.24, "mean_born_charge_e": 3.95, "shift_against_O_pm_per_MV_per_cm": 2.05}, "Zr": {"coordination": 6.5, "bond_A": 2.15, "bader_charge_e": 2.69, "mean_born_charge_e": 5.39, "shift_against_O_pm_per_MV_per_cm": 2.21}, "O": {"coordination": 3.3, "bond_A": 2.157, "bader_charge_e": -1.35, "mean_born_charge_e": -2.69}}, "mean_stress_in_the_plane_GPa": 2.1, "anions'_mean_tetragonal_shift_along_a_b_c_A": [0.26, 0.0, 0.03], "vacancies'_and_guest_anions'_sites": [{"what": "anion vacancy", "bonded_sites": ["Zr", "Zr", "Zr", "Zr"], "nearest_dopant_A": 4.1}], "effective_polar_frequency_per_cm": 212, "ions'_part_of_the_permittivity_33": {"linear": 53.4, "between fields of ±1 MV/cm": 53.4}}}, "monoclinic (P2₁/c)": {"orientation": "It has its long axis (when stress-free) along the film's normal and its twofold axis in the film's plane.", "mean_static_permittivity": {"r²SCAN+rVV10": 19.3, "r²SCAN": 19.8, "PBEsol": 20.2, "LDA": 19.0}, "static_permittivity_normal_to_the_film": {"r²SCAN+rVV10": 16.3, "r²SCAN": 16.7, "PBEsol": 16.9, "LDA": 15.9}, "static_permittivity's_principal_values": {"r²SCAN+rVV10": [16.0, 20.6, 21.4], "r²SCAN": [16.4, 21.3, 21.6], "PBEsol": [16.7, 21.6, 22.3], "LDA": [15.7, 20.1, 21.1]}, "mean_optical_permittivity": {"r²SCAN+rVV10": 4.84, "r²SCAN": 4.8, "PBEsol": 5.24, "LDA": 5.24}, "gap_eV": {"r²SCAN+rVV10": 3.95, "r²SCAN": 4.02, "PBEsol": 3.55, "LDA": 3.5, "HSE06": 5.08}, "lattice_constants_A": {"r²SCAN+rVV10": [5.274, 5.071, 5.293], "r²SCAN": [5.289, 5.082, 5.323], "PBEsol": [5.261, 5.061, 5.298], "LDA": [5.215, 5.026, 5.251]}, "what_explains_them_in_r²SCAN+rVV10": {"angles_deg": [98.6, 90.0, 90.0], "volume_per_cation_site_A3": 35.0, "density_g_per_cm3": 6.071, "by_element": {"Lu": {"coordination": 6.3, "bond_A": 2.205, "bader_charge_e": 2.2, "mean_born_charge_e": 3.83, "shift_against_O_pm_per_MV_per_cm": 0.47}, "Zr": {"coordination": 6.6, "bond_A": 2.139, "bader_charge_e": 2.68, "mean_born_charge_e": 5.27, "shift_against_O_pm_per_MV_per_cm": 0.47}, "O": {"coordination": 3.4, "bond_A": 2.142, "bader_charge_e": -1.34, "mean_born_charge_e": -2.63}}, "mean_stress_in_the_plane_GPa": -1.0, "vacancies'_and_guest_anions'_sites": [{"what": "anion vacancy", "bonded_sites": ["Lu", "Zr", "Zr"], "nearest_dopant_A": 2.1}], "effective_polar_frequency_per_cm": 347, "ions'_part_of_the_permittivity_33": {"linear": 11.7, "between fields of ±1 MV/cm": 11.7}}}}, "r²SCAN+rVV10_structure_of_the_polar_phase": {"cell_A": [[10.549, 0.0, 0.0], [0.0, 10.142, 0.0], [0.02, 0.045, 10.212]], "fractional_positions": {"Lu": "0.9866 0.9943 0.9977; 0.7699 0.4795 0.7408", "Zr": "0.9846 0.9910 0.5021; 0.0156 0.7567 0.7518; 0.0172 0.7588 0.2502; 0.9836 0.4919 0.9993; 0.9855 0.4916 0.4974; 0.0161 0.2570 0.7513; 0.0165 0.2591 0.2489; 0.7652 0.9882 0.7483; 0.7677 0.9946 0.2539; 0.7417 0.7678 0.0175; 0.7358 0.7583 0.4991; 0.7655 0.4917 0.2508; 0.7358 0.2579 0.0016; 0.7346 0.2553 0.4974; 0.4850 0.9924 0.9966; 0.4841 0.9949 0.4965; 0.4982 0.7638 0.7407; 0.5137 0.7587 0.2489; 0.4869 0.4908 0.0029; 0.4873 0.4886 0.5032; 0.5161 0.2574 0.7515; 0.5149 0.2590 0.2496; 0.2598 0.9935 0.7498; 0.2649 0.9921 0.2477; 0.2342 0.7579 0.0001; 0.2324 0.7580 0.4985; 0.2668 0.4891 0.7509; 0.2666 0.4917 0.2516; 0.2332 0.2608 0.0037; 0.2340 0.2578 0.4998", "O": "0.8589 0.8511 0.8745; 0.8833 0.8523 0.6258; 0.8672 0.8567 0.3773; 0.8806 0.8542 0.1318; 0.9231 0.5971 0.8257; 0.8219 0.5913 0.5603; 0.9350 0.5895 0.3160; 0.8143 0.5905 0.0679; 0.8723 0.3463 0.8766; 0.8863 0.3516 0.6212; 0.8649 0.3565 0.3737; 0.8845 0.3602 0.1257; 0.9312 0.0866 0.8058; 0.8129 0.0848 0.5661; 0.9335 0.0924 0.3234; 0.8143 0.0951 0.0780; 0.6155 0.8611 0.8734; 0.6298 0.8909 0.6244; 0.6142 0.8916 0.3747; 0.6337 0.9000 0.1261; 0.5807 0.6473 0.5931; 0.6831 0.6608 0.3206; 0.5729 0.6583 0.0702; 0.6167 0.3940 0.8749; 0.6309 0.3829 0.6197; 0.6159 0.3946 0.3732; 0.6347 0.3925 0.1255; 0.6790 0.1500 0.8269; 0.5663 0.1552 0.5723; 0.6802 0.1591 0.3217; 0.5633 0.1604 0.0694; 0.3609 0.8578 0.8712; 0.3795 0.8594 0.6192; 0.3641 0.8560 0.3711; 0.3876 0.8569 0.1205; 0.4442 0.5927 0.8256; 0.3258 0.5970 0.5778; 0.4347 0.5930 0.3267; 0.3210 0.5930 0.0746; 0.3676 0.3567 0.8753; 0.3847 0.3560 0.6256; 0.3672 0.3575 0.3765; 0.3833 0.3565 0.1264; 0.4342 0.0857 0.8165; 0.3157 0.0915 0.5699; 0.4330 0.0912 0.3195; 0.3187 0.0895 0.0674; 0.1175 0.8880 0.8703; 0.1331 0.8930 0.6226; 0.1152 0.8939 0.3746; 0.1390 0.8892 0.1266; 0.1842 0.6543 0.8218; 0.0701 0.6565 0.5727; 0.1829 0.6574 0.3235; 0.0660 0.6603 0.0695; 0.1175 0.3950 0.8751; 0.1365 0.3940 0.6253; 0.1168 0.3929 0.3744; 0.1354 0.4002 0.1257; 0.1822 0.1589 0.8242; 0.0675 0.1590 0.5699; 0.1850 0.1596 0.3202; 0.0711 0.1679 0.0751"}}, "run_times": ["one phase's search with PET-MAD, and its r²SCAN+rVV10 relaxations in our DFT code, 6 runs (95 atoms): 567 to 1,970 s each on 4 vCPUs (AMD EPYC).", "one phase's r²SCAN+rVV10 relaxations in our DFT code as a clamped film, with starts and steps from PET-MAD, 3 runs (95 atoms): 132 to 383 s each on 8 vCPUs (Intel Xeon).", "r²SCAN+rVV10 relaxations and responses to fields and strains, for 3 phases, in our DFT code (95 atoms): 4,204 s on 16 vCPUs (Intel Xeon).", "the phases relaxed again in r²SCAN, in our DFT code, with steps from PET-MAD (95 atoms): 191 s on 8 vCPUs (AMD EPYC).", "r²SCAN relaxations and responses to fields and strains, for 3 phases, in our DFT code (95 atoms): 3,200 s on 16 vCPUs (Intel Xeon).", "the phases relaxed again in PBEsol, in our DFT code, with steps from PET-MAD (95 atoms): 277 s on 8 vCPUs (Intel Xeon).", "PBEsol relaxations and responses to fields and strains, for 3 phases, in our DFT code (95 atoms): 1,525 s on 16 vCPUs (Intel Xeon).", "the phases relaxed again in LDA, in our DFT code, with steps from PET-MAD (95 atoms): 123 s on 8 vCPUs (Intel Xeon).", "LDA relaxations and responses to fields and strains, for 3 phases, in our DFT code (95 atoms): 2,794 s on 16 vCPUs (Intel Xeon).", "HSE06 single points in our DFT code, with a search for lower electronic states (95 atoms): 25 s on one H100."]}